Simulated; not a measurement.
{"film": "amorphous In–Al–Zn oxide (In:Al:Zn = 3:1:2)", "defect": "an oxygen vacancy", "series": "Oxygen vacancies in amorphous In–Al–Zn oxide (In:Al:Zn = 3:1:2), from site to site", "method": "Plane-wave PAW DFT in our DFT code, at the one k-point (¼, ¼, ¼) and at the film's own fixed lattice. r²SCAN found the structures, with the middle of a smooth cutoff at 330 eV in the searches and then at 540 eV. HSE06, DD-PBE0 and HISS are single points at those structures, at 510 eV. DD-PBE0 has 1/ε∞ = 0.274 of exact exchange, by the film's calculated ε∞, and HISS is a double range-separated hybrid. An even number of electrons was relaxed without spin, and then tested for a lower magnetic state in r²SCAN, but in the hybrids only at saddles with a narrow gap. \"HSE06, relaxed\" is no single point, but has each structure converged again in HSE06. At each charge DFT relaxed starting structures about the site, and for a full shell that stayed there a learned potential proposed more. The lowest form at the site was taken, which needn't be the lowest in the cell. Where hops were searched, it then settled, step by step, into any lower minimum that it reaches with its electrons kept, either over less than 0.2 eV or, if that minimum is no hop away, by a way no higher than its lowest hop. Values are for the settled form unless they say otherwise. A vacancy lies at that O site of the perfect film which is left over when all O are matched to those by the least movement, so it can move while trapped electrons stay on some of the same metals. An ionised one often settles at another site, and its main level then includes that move. Annealing, which wasn't done, would let an ionised one find lower sites and the glass close up further about it, and so raise its levels. Where no other start held two electrons, some moved metals or an O by 1 to 3 Å to make room for them, and how fast such a form arises is unknown. A formation energy has the Fermi level at the conduction edge, counts O from ½O₂ and H from ½H₂ at rest, and has Kumagai and Oba's correction for a charge's images. A level (q/q′) is the Fermi level at which those charges tie. Levels are counted from the same method's conduction edge in the perfect cell, with its atoms at rest, so a negative one is in the gap and a positive one in the band. That edge is at Γ, from a 2×2×2 mesh. Electrons that spread over more than a quarter of the atoms are the band's, and give no value. Atoms' shares and charges, lengths and harmonic wavenumbers are r²SCAN's. A free energy adds the ideal gas and three modes for each atom that comes or goes, and no other change in the film's vibrations or edges. To see whether the glass itself had relaxed, each full shell's form was undone, with any missing O put back in the best of up to 25 holes. A form one hop away wasn't, and may include such a gain. It's the end of one of the lowest few hops, and others may end lower. A metal counts as bonded to O and to H within 2.65 and 2.45 Å for In, 2.35 and 2.2 Å for Al and 2.5 and 2.25 Å for Zn. A bond to O is broken or made if it passes that by 0.15 Å on both sides. Coordinates are in Å from the O, the vacant site, the H or the middle of two H.", "film's_making": "The film is modelled by 6 cubic and periodic cells of 154 atoms, with no surface and no hydrogen of their own. They're fully oxidised (In at +3, Al at +3, Zn at +2), so no cation dopes them, and they have no carriers. A learned potential cooled each from a melt, at 30 K/ps from 1,900 to 700 K, at no pressure. Its cations began mixed at random, and cells so small can't show whether they would separate. r²SCAN relaxed the cells to zero pressure, though a cube keeps a shear stress, mostly of 1 to 2 GPa, and aged them: it put a vacancy (neutral, and +2) or a proton at each O, or a hydride beside each metal atom, relaxed, undid that and relaxed again, and kept forms that were over 0.04 eV lower with no O–O or metal–metal bond. A wider search can still find lower ones. A sputtered or ALD film isn't made so, and its structure may differ.", "known_errors": "A random sample of defects was repeated, across some tens of amorphous oxides of In or Sn with various other cations. At the same structures, 34 r²SCAN levels differed in VASP by 0.03 eV, and 70 formation energies by 0.05 (root mean squares; 2 and 4% of the gap). From each method's conduction edge, 136 levels lay on average 0.53 eV higher in r²SCAN than in the RPA with G₀W₀'s edge, and 0.38 higher in HSE06 (20 and 14% of G₀W₀'s gap). DD-PBE0's and HISS's differed from the RPA's by 2 and 4% of it (root mean squares), though their gaps are 19 and 23% wider. None of those was a one-electron level, or that of a hydroxyl's own search. The following tests are of the same methods in amorphous In–Ga–Zn oxides, and not in this film. At 34 sites r²SCAN's search was repeated with twice the effort and another seed. Of their 60 forms, 49 kept their energy within 0.05 eV. Seven came out lower, by up to 0.4 eV (about 30% of r²SCAN's gap), and four higher, by up to 0.75. Forms in five compositions were relaxed again in cells eight times as large, in r²SCAN at the lower cutoff and with no new search. Some bare vacancies then gave their electrons to the band, and fell by 0.4 to 1.5 eV (30% of r²SCAN's gap or more), so the small cell can hold forms that a film wouldn't. They were all three neutral ones whose filled level lay within 0.3 eV of the conduction edge, three of 13 from there to 0.7, and seven of nine at +1 within 0.6, but none of 13 deeper forms. With electrons kept at the defect, 39 levels moved by 0.05 eV (root mean square; 4% of that gap), and 81 formation energies by 0.06, but 20 others, in which more than five atoms move over 0.5 Å, by 0.18 (15%). Where the ionised vacancy barely stays at its site, how far it settles depends on the search. ", "lab_check": "Nothing that this method gives for defects in this film has been checked against measurements. Against six measured amorphous oxides with Sn or Mg, HSE06's gaps were on average 31% too narrow, and HISS's and DD-PBE0's 12 and 15% off (root mean squares). What follows is of the same method in oxides of In, Ga and Zn alone. We found no measured thermodynamic level or formation energy of this defect in an amorphous film, so those and their trends with composition are unchecked. In crystalline ZnO, each method makes the vacancy deep, with no stable +1 charge, as is observed. Its filled level's depth there was 32% (1.0 eV) less than its absorption peak's energy in HSE06, which misses our bar of 0.8 eV, and 9 to 11% less in DD-PBE0 and HISS. With no bar set, 53 neutral vacancies' filled levels in amorphous InGaZnO₄ were compared with the mean optical depths of states in two sorts of transistor, which were put down to vacancies only by comparison with DFT. On average HSE06's were 17 and 31% too shallow, DD-PBE0's 36 and 13% too deep, and HISS's within 15%. HSE06's gap of amorphous InGaZnO₄ is 21% under measured ones, and DD-PBE0's and HISS's are 8 to 9% over.", "cell": {"atoms": "In33 Al11 Zn22 O88", "side_Å": 12.61, "film's_density_g/cm³": 5.88}, "site": "cell 5, site 153 (In2Zn2), an O that was chosen at random, apart from its cell's others", "that_O_in_the_perfect_film": {"its_metals_(and_how_many_O_each_has)": "Zn at 2.00 Å (4 O), Zn at 2.01 Å (4 O), In at 2.14 Å (6 O), In at 2.31 Å (5 O)", "Bader_charge_e": -1.28, "electron's_potential_energy_over_the_mean_at_O_eV": 0.17, "atoms_within_3.5_Å_xyz": "O 0.00 0.00 0.00; Zn -0.22 -1.98 0.10; Zn -1.75 0.66 -0.73; In -0.16 0.51 2.07; In 1.51 1.69 -0.44; O -1.65 1.96 0.75; Zn 0.95 -1.20 -2.30; O 1.54 1.61 1.66; O 2.28 0.22 -1.73; O -0.83 -2.21 -1.81; O -2.02 -2.16 0.63; O 1.52 -2.58 0.63; O -1.48 1.10 -2.59; O 0.98 -1.05 3.10"}, "cell's_gap_eV": {"r²SCAN": 1.46, "HSE06": 2.54, "DD-PBE0": 3.46, "HISS": 3.43, "HSE06, relaxed": 2.64}, "calculated_static_permittivity_in_the_correction": 13.8, "charges": [{"charge": "+2", "starting_structures": "26, of which 2 went to another place or bonding", "has_settled_at_another_O_site": {"its_metals_(and_how_many_O_each_has)": "Zn at 1.99 Å (4 O), Zn at 2.03 Å (4 O), Zn at 2.10 Å (4 O), Zn at 2.14 Å (4 O), In at 2.35 Å (7 O)", "Bader_charge_e": -1.3, "electron's_potential_energy_over_the_mean_at_O_eV": 0.16}, "from_the_chosen_site_Å": 2.98, "film's_change": {"furthest_move": "O by 2.51 Å", "move_over_0.5_Å": "3 O and 2 Zn", "bonds_broken": "1 In–O and 3 Zn–O", "bonds_made": "1 In–O and 3 Zn–O"}, "atoms_within_3.5_Å_xyz": "O -0.89 -0.70 1.45; Zn -0.37 0.18 -2.06; Zn -0.27 -2.09 0.14; Zn 1.74 1.25 0.00; O -0.25 -1.71 -1.84; O 0.69 1.72 1.72; O 1.13 1.27 -1.89; Zn 0.62 -0.17 2.47; In -2.60 -0.20 0.31; O -2.18 0.75 -1.72; O 3.03 -0.27 -0.20; Zn -0.95 2.73 1.09; O -2.23 -2.47 -0.03; O 1.04 -2.99 1.14; O -2.73 1.81 1.12", "formation_energy_eV": {"r²SCAN": 2.29, "HSE06": 2.4, "DD-PBE0": 3.23, "HISS": 3.38, "HSE06, relaxed": 2.5}, "of_which_the_images'_correction_in_r²SCAN_eV": 0.42, "formation_energy_at_the_chosen_site,_before_it_settles_eV": {"r²SCAN": 3.23, "HSE06": 3.38, "DD-PBE0": 4.22, "HISS": 4.41, "HSE06, relaxed": 3.51}}, {"charge": "+1", "starting_structures": "4, of which 4 gave electrons to the conduction band", "no_form": "r²SCAN found none here, and the hybrids weren't tried."}, {"charge": "0", "starting_structures": "39", "trapped_electrons": {"of_the_highest_filled_level": "In with 3 O has 21% (and gains 0.70 e), Zn with 3 O has 16% (and gains 0.33 e)", "closest_of_those_metals": "In–Zn at 2.65 Å, against 3.18 in the perfect film"}, "film's_change": {"furthest_move": "O by 1.16 Å", "move_over_0.5_Å": "2 O", "bonds_broken": "2 In–O and 2 Zn–O", "bonds_made": "2 Zn–O"}, "atoms_within_3.5_Å_xyz": "Zn -0.27 -1.78 0.29; Zn -1.71 0.46 -0.94; O -0.63 -1.13 -1.54; In -0.02 0.21 2.03; O -1.50 1.79 0.49; O 1.59 1.44 1.45; In 1.64 1.99 -0.53; Zn 1.11 -1.03 -2.35; O 2.29 0.41 -1.73; O 1.53 -2.55 0.69; O -1.50 1.22 -2.73; O -1.72 -3.00 -0.11", "trapped_electrons'_Kohn–Sham_level_eV": {"r²SCAN": -0.34, "HSE06": -0.83, "DD-PBE0": -1.63, "HISS": -1.24, "HSE06, relaxed": -0.96}, "formation_energy_eV": {"r²SCAN": 3.27, "HSE06": 2.99, "DD-PBE0": 3.04, "HISS": 3.36, "HSE06, relaxed": 3.0}}], "level_(+2/0)_from_the_conduction_edge_eV": {"r²SCAN": 0.49, "HSE06": 0.3, "DD-PBE0": -0.09, "HISS": -0.01, "HSE06, relaxed": 0.25}, "stable_charge_at_the_conduction_edge,_before_any_hop": {"r²SCAN": "+2", "HSE06": "+2", "DD-PBE0": "0", "HISS": "0", "HSE06, relaxed": "+2"}, "those_methods_agree_on_it": false, "levels_with_every_charge_at_the_chosen_site_eV": {"(+2/0)": {"r²SCAN": 0.02, "HSE06": -0.2, "DD-PBE0": -0.59, "HISS": -0.53, "HSE06, relaxed": -0.25}}, "notes": ["At charge 0, r²SCAN's search found a way under 0.2 eV high on which it gives electrons to the conduction band."], "note_on_the_runs": "A run of rough relaxations has up to four, with the time of all and the steps of the longest.", "run_times": ["rough r²SCAN relaxations of a search, in our DFT code, 32 runs (153 to 154 atoms): 73 to 1,189 s each on 4 vCPUs (AMD EPYC, Intel Xeon).", "relaxations with a learned potential, and not DFT, 2 runs (153 atoms): 5 s each on one shared H100.", "r²SCAN relaxation and single point, in our DFT code, 4 runs (153 to 154 atoms): 195 to 455 s each on 8 vCPUs (AMD EPYC, Intel Xeon).", "single points in HSE06, DD-PBE0, HISS, with the search for lower states, in our DFT code, 4 runs (153 to 154 atoms): 40 to 62 s each on one H100.", "HSE06 relaxation and single point, in our DFT code, 4 runs (153 to 154 atoms): 23 to 30 s each on one H100.", "the molecule O₂ in each method, in our DFT code (2 atoms): 195 s on 8 vCPUs (AMD EPYC).", "r²SCAN force constants by finite differences, in our DFT code (154 atoms): 166 s on 8 vCPUs (AMD EPYC).", "single points in r²SCAN, HSE06, DD-PBE0, HISS, with the search for lower states, in our DFT code (154 atoms): 115 s on one H100.", "single points in HSE06, with the search for lower states, in our DFT code (154 atoms): 33 s on one H100."]}